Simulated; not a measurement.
{"formula": "CePd2Ga", "space_group": "Pnma", "property": "electric field gradients and quadrupole couplings", "method": {"name": "r²SCAN", "program": "our DFT code", "known_error": "In our tests on 74 crystals, none a known magnet or with a U, 83 quadrupole couplings lay typically 10% from the measured ones, but small ones can be far off, and in four salts with nearly degenerate d orbitals Fe's Mössbauer splittings were mostly 1.6 to 3 times too large."}, "notes": ["The gradients are for atoms at rest. Vzz is the tensor's principal value of largest size. A coupling is the size of eQVzz/h, for the isotope's tabulated quadrupole moment Q (Stone, IAEA, INDC(NDS)-0833, 2021).", "Spin–orbit coupling is left out, which can move the gradients at and beside Ce. In our tests it moved some heavy elements' by next to nothing, and Bi's in Bi₂Se₃ by over half.", "The gradient at Pd is what is left of large parts that cancel. In our repeats of gradients over 0.3 × 10²¹ V/m² that passed our other checks, our DFT code's and VASP's sizes differed by over a quarter at 3 of 36 sites of Pd and 12 of 55 of Pt.", "The gradients are those of the magnetic state, whose order, uneven filling of the orbitals or slight distortion can give a site a gradient or an asymmetry that the structure's symmetry forbids. Where it makes a site's atoms differ, the largest is given. An NQR line leaves out the hyperfine field of that order, which would split it.", "The remaining notes are on the crystal's structure and ground state.", "r²SCAN leaves the 4f electron of trivalent Ce at the Fermi level, which can make an insulator a metal. A partly filled 4f shell has several states in r²SCAN, and a calculation can end in one that is up to 0.1 eV per atom above the lowest.", "r²SCAN can give a metal moments that are too large, or that the real one lacks, and can choose the wrong order."], "caution": "Some of these results are doubtful; see the notes after them.", "values": {"sites": {"Ce": {"Vzz_1e21_V_per_m2": null}, "Pd": {"Vzz_1e21_V_per_m2": -8.33, "asymmetry": 0.85, "isotope": "105Pd", "quadrupole_coupling_size_MHz": 133, "highest_NQR_line_MHz": 36.0}, "Ga": {"Vzz_1e21_V_per_m2": 5.68, "asymmetry": 0.08, "Vzz_axis": "at 81° to its shortest bond (to Pd)", "isotope": "69Ga", "quadrupole_coupling_size_MHz": 23.5, "highest_NQR_line_MHz": 11.7}}}, "structure": {"cell": {"a": 7.617, "b": 7.017, "c": 5.791}, "sites": [["Ce", "4c", 0.0365, 0.25, 0.1541], ["Pd", "8d", 0.1769, 0.052, 0.5863], ["Ga", "4c", 0.3802, 0.25, 0.8442]], "relaxed_in": "r²SCAN", "starting_structure": "a calculated one from the Materials Project"}, "ground_state": {"method": "r²SCAN", "program": "our DFT code", "energy_above_hull_meV_per_atom": 0, "magnetic_order": "antiferromagnetic", "kind_of_order_is_decided_in_this_method": false}, "notes_on_the_results": {"notes": ["In 10²¹ V/m², Vzz comes out as +6.07 (asymmetry 0.41) at Ce. That isn't given as a value, since the f shell may be partly filled, and this calculation can't be relied on for which of its orbitals are filled.", "Among the atoms of Ga, Vzz lies along 2 different directions.", "By Löwdin's projections, Ga's p orbital along the axis of Vzz holds 0.71 electrons, and the two across it 0.84 each on average. These counts move charge from anions to cations, so they compare only between sites with like neighbours, and to about 0.03 electron. In our tests an imbalance of under 0.2 electron followed the gradient poorly.", "At Pd, a coarser mesh of k-points may change the gradient by up to a quarter, or by 0.04 × 10²¹ V/m² where it is small.", "Where the asymmetry is near 1, Vzz's sign and axis say little.", "The remaining notes are on the crystal's structure and ground state.", "Learned potentials relaxed some other structures of this formula and put them higher, and DFT didn't calculate them, so one may still be lower.", "The magnetic order is undecided, since the lowest states are too close to rank with confidence.", "In its magnetic order, a distortion shifts atoms by up to 0.01 Å, which is averaged out in the structure that is given."]}, "run_times": {"this_property": ["Our DFT code, r²SCAN single point with electric field gradients, with its SCF unconverged, 4 runs (32 atoms, spin-polarised): from 13 min (100 k-points) to 57 min (180 k-points) on 16 vCPUs (AMD EPYC), summing to 2.1 h.", "Our DFT code, r²SCAN single point with electric field gradients, 2 runs (32 atoms, spin-polarised): 72 min (100 k-points) and 92 min (180 k-points) on 32 vCPUs.", "Our DFT code, r²SCAN single point, with its SCF unconverged (32 atoms, 192 k-points, spin-polarised): 37 min on 16 vCPUs (AMD EPYC).", "Our DFT code, r²SCAN single point (32 atoms, 192 k-points, spin-polarised): 2.0 h on 32 vCPUs (Intel Xeon).", "Together these used 196 vCPU-hours."]}}